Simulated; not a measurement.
{"formula": "Nb2V2W3", "space_group": "C2/m", "property": "optical response and colour of a metal", "method": {"name": "r²SCAN", "program": "dft", "known_error": "In our tests on 21 metals, its reflectance near 633 nm missed the measured one by 4 percentage points in the median, but by 19 to 28 in copper, TiN and AuAl₂, and in an earlier test by 38 in VN."}, "notes": ["The spectrum is that of independent particles, without local fields or spin–orbit coupling. The free electrons' damping isn't calculated, but taken as 0.1 eV. The transitions between bands are smeared by 0.1 eV, and their lifetimes, which would smooth peaks and dips, are left out.", "A reflectance is a flat surface's at normal incidence, and the colour is that of its mirror reflection in daylight. They and ε are means over polarisations. The film is free-standing and has that mean ε, and the sunlight is AM1.5G. The sphere is far smaller than the wavelength, and a value for a range is a mean over photon energy.", "The lowest plasmon is taken as the first energy at which ε₁ rises through zero with an ε₂ under 2, or under 5 if that zero is sharp. The strongest peak of energy loss can lie far higher. Over 8 eV ε₁ often grazes zero, so the plasmon can be many eV wide, and another zero could have counted. Its energy hasn't been tested against measurement."], "structure": {"cell": {"a": 10.005, "b": 3.16, "c": 7.05, "beta": 98.65}, "sites": [["Nb", "4i", 0.427, 0, 0.2815], ["V", "4i", 0.2911, 0, 0.8614], ["W", "2a", 0, 0, 0], ["W", "4i", 0.1478, 0, 0.4265]], "relaxed_in": "r²SCAN", "starting_structure": "a calculated one from the Alexandria database"}, "values": {"unscreened_plasma_energy_of_free_electrons_eV": 5.89, "least_unscreened_plasma_energy_over_polarisations_eV": 5.03, "polarisation_of_plasmon_and_onset": "in the direction in which the crystal conducts best", "lowest_plasmon_eV": 15.01, "interband_onset_eV": null, "reflectance_percent": {"450 nm": 56, "550 nm": 56, "633 nm": 59, "650 nm": 60}, "permittivity_at_633_nm": {"ε1": -2.7, "ε2": 25}, "interband_ε2": {"0.5 eV": 100, "0.75 eV": 62, "1 eV": 37, "1.25 eV": 29, "1.5 eV": 28, "2 eV": 24, "3 eV": 20, "5 eV": 21}, "plasmonic_quality_−ε1/ε2_at_633_nm": 0.11, "colour_CIELAB": {"L*": 80, "a*": 1, "b*": 1, "C*": 1}, "sunlight_absorbed_by_an_opaque_piece_percent": 34, "daylight_through_a_10_nm_film_percent": 18, "width_of_hyperbolic_range_eV": 0.0, "absorption_of_a_small_sphere_in_water_um2_per_um3": {"400 to 700 nm": 11, "700 to 1350 nm": 4.2}, "mean_interband_ε2_from_800_to_2500_nm": 46}, "ground_state": {"method": "r²SCAN", "program": "dft", "energy_above_hull_meV_per_atom": 68, "magnetic_order": "none"}, "notes_on_the_results": {"notes": ["The free electrons' plasma energy is 5.89 eV (6.8 along b, 5.7 at 4° from c and 5.0 nearly perpendicular to the bc plane). The plasmon is given for light polarised in the direction in which the crystal conducts best. That polarisation's ε₁ first rises through zero at 2.19 eV, but with an ε₂ of 24 that is too damped to count as a plasmon. The lowest zero that is sharp, or has little loss, is the plasmon at 15.01 eV.", "Up to 8 eV, the mean ε₂ of the transitions between bands has a local peak of 23 at 4.8 eV. For light polarised in the direction in which the crystal conducts best, the ε₂ of the transitions between bands is already over 1 at 0.3 eV, the lowest energy that is looked at, so no onset is given. A clear window, in which it stays under 1 just above the plasmon, is looked for only where the plasmon lies under 5 eV.", "The absorption of a small sphere of it in water has no strong, clear peak between 0.5 and 5 eV, but rises to 25 μm² per μm³ by 5 eV. The sphere's plasmon needs ε₁ near −3.5 and a small ε₂.", "From 3.29 eV to 3.93 eV, ε₁ is negative for one polarisation and positive for another, and that is the widest of several such stretches. But to count as hyperbolic it has to be larger in size than ε₂ in both, and no such range is 0.05 eV wide. Within that stretch it comes nearest at 3.56 eV, where ε is −1.6 + 18i along b and 1.5 + 18i at 27° from a."]}, "run_times": {"this_property": ["r²SCAN single point with independent-particle optics (7 atoms, 576 k-points, 288-point k-mesh for the optics, 118 bands, k·p interpolation between the k-points): 2.1 min on 4 vCPUs (AMD EPYC)."]}}